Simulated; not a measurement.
{"formula": "Ba2SmOsO6", "space_group": "Fm-3m", "property": "lattice thermal conductivity", "of": {"temperature_K": 300}, "method": {"name": "harmonic phonons by finite displacements in r²SCAN", "program": "Our DFT code for the forces and phonopy 4.13 for the interpolation, with our own scripts for the force constants and sums", "known_error": "In our tests of r²SCAN, 11 of 136 crystals with a measured structure had an imaginary mode, and in 7 crystals whose lowest mode was at 20i to 73i cm⁻¹, VASP's lay within 9 cm⁻¹ of it."}, "notes": ["Its magnetic state has less symmetry than its space group, as has any distortion that comes with it, which can split modes, and where it makes two kinds of one named point, the softer is listed.", "Our tests of these vibrations against measurement had no crystal with a partly filled 4f shell in the core.", "The values leave out spin–orbit coupling.", "The remaining notes are on the crystal's structure and ground state.", "Sm is calculated as trivalent, with its 4f electrons held in the core, so their moment and levels are left out. Its PAW file is pslibrary's, regenerated with an added f projector that was set by agreement with VASP.", "Sm's empty 4f level may really lie below the conduction band, and narrow the gap.", "The ground state's values with spin–orbit coupling are our DFT code's without it, plus the changes that VASP finds in r²SCAN, since our DFT code can't add it with our PAW files that hold 4f electrons in the core.", "The magnetic orders were compared without spin–orbit coupling, which is strong on Os, and can change which is lowest.", "r²SCAN can choose the wrong magnetic order, or give one to a crystal that really has none."], "caution": "Some of these results are doubtful; see the notes after them.", "structure": {"cell": {"a": 8.473}, "sites": [["Ba", "8c", 0.25, 0.25, 0.25], ["Sm", "4a", 0, 0, 0], ["Os", "4b", 0.5, 0.5, 0.5], ["O", "24e", 0.2685, 0, 0]], "relaxed_in": "r²SCAN", "starting_structure": "a calculated one from the Materials Project"}, "values": {"conductivity_W_per_m_K": null}, "ground_state": {"method": "r²SCAN", "program": "our DFT code", "energy_above_hull_meV_per_atom": 0, "magnetic_order_without_4f_moments": "antiferromagnetic"}, "notes_on_the_results": {"notes": ["No conductivity was calculated, since the Boltzmann equation needs every phonon to be real.", "There are imaginary modes at 1 of the 4 wavevectors that were calculated. The lowest calculated mode is 49i cm⁻¹ at Γ. It has 100% of its kinetic energy on O. O moves furthest. So the crystal would distort at 0 K, unless zero-point motion prevents it. Heat can make such a structure stable, which harmonic phonons can't show.", "The remaining notes are on the crystal's structure and ground state.", "Without a U, the gap in r²SCAN of a compound with moments on an open d shell can be several times too narrow."]}, "run_times": {"this_property": ["Our DFT code, r²SCAN single point, 30 runs (spin-polarised): from 21 s (20 atoms, 256 k-points) to 1.9 min (40 atoms, 128 k-points) on 16 vCPUs (AMD EPYC), summing to 39 min.", "Our DFT code, PBEsol+U single point, 2 runs (20 atoms, spin-polarised): 12 s (36 k-points) and 28 s (150 k-points) on 4 vCPUs (AMD EPYC).", "Our DFT code, PBEsol+U single point (20 atoms, 256 k-points, spin-polarised): 16 s on 16 vCPUs (AMD EPYC).", "Our DFT code, PBEsol+U relaxation (20 atoms, 64 k-points, spin-polarised, 5 steps): 27 s on 16 vCPUs (AMD EPYC).", "Our DFT code, PBEsol+U single point with band energies, 2 runs (20 atoms, 150 k-points, spin-polarised): 11 s (bands at 12 k-points) and 18 s (bands at 68 k-points) on 16 vCPUs (AMD EPYC).", "Our DFT code, PBEsol+U DFPT permittivity and Born charges with their ground state (20 atoms, 72 k-points, 144-point k-mesh for the field's response in a reduced basis, spin-polarised): 5.0 min on 16 vCPUs (AMD EPYC).", "phonopy, phonon spectrum and thermal properties from given force constants (10 atoms): 3 s on 4 vCPUs (AMD EPYC).", "phonopy, phonon density of states from given force constants (10 atoms): 3 s on 4 vCPUs (AMD EPYC).", "Together these used 12 vCPU-hours."]}}